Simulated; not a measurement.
{"formula": "BaSrSi4", "space_group": "C222_1", "property": "band gap", "method": {"name": "HSE06, without phonons or spin–orbit coupling, but for the values that name the coupling", "program": "dft", "known_error": "In our tests on 27 semiconductors to which it gave under 1 eV, HSE06 missed the measured gap by 0.2 eV on average."}, "notes": ["HSE06's band edges were sought on its k-mesh, at points where the ground state's bands lie at or near their edges, and where its own levels pointed to a narrower gap. So a place that symmetry doesn't fix is usually taken from those bands, and is only rough.", "The change that spin–orbit coupling makes to the gap is from HSE06 made self-consistent with it.", "Coordinates of k are in the reciprocal axes of the conventional cell."], "caution": "Some of these results are doubtful; see the notes after them.", "structure": {"cell": {"a": 9.355, "b": 9.43, "c": 6.642}, "sites": [["Ba", "4b", 0, 0.1244, 0.25], ["Sr", "4a", 0.3751, 0, 0], ["Si", "8c", 0.1268, 0.2093, 0.7917], ["Si", "8c", 0.2021, 0.3769, 0.0466]], "relaxed_in": "r²SCAN", "starting_structure": "a calculated one from the Materials Project"}, "values": {"band_gap_eV": 0.11, "gap_type": "indirect", "valence_top_at": "near k = (0, 0, 0.28)", "conduction_bottom_at": "near k = (0.38, 0.13, 0)", "least_direct_gap_eV": 0.22, "least_direct_gap_at": "near k = (0.33, 0.2, 0)", "band_gap_with_spin_orbit_eV": 0.09, "least_direct_gap_with_spin_orbit_eV": 0.21}, "ground_state": {"method": "r²SCAN", "program": "dft", "energy_above_hull_meV_per_atom": 13, "band_gap_eV": 0.0, "magnetic_order": "none"}, "notes_on_the_results": {"notes": ["In so narrow a gap the coupling may have inverted the bands, which this calculation doesn't check.", "The remaining notes are on the crystal's structure and ground state.", "Learned potentials relaxed some other structures of this formula and put them higher, and DFT didn't calculate them, so one may still be lower.", "The ground state's bands, in r²SCAN, touch or overlap only slightly, and that functional can close a real gap."]}, "run_times": {"this_property": ["HSE06 single point with band energies, 9 runs (12 atoms): from 19 s (3×3×3 k-mesh, bands at 7 k-points) to 30 s (32 k-points, bands at 14 k-points) on 16 vCPUs, summing to 3.6 min.", "r²SCAN+SOC single point with band energies (12 atoms, 96 k-points, with a search for the band edges over many further k-points): 28 s on 16 vCPUs (AMD EPYC).", "HSE06+SOC single point with band energies, 3 runs (12 atoms, 32 k-points): from 2.2 min (bands at 3 k-points) to 5.1 min (bands at 14 k-points) on 16 vCPUs (AMD EPYC), summing to 12 min.", "Together these used 4.4 vCPU-hours."]}}